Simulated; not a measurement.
{"material": "amorphous B₇₄H₂₆ at 1.725 g/cm³", "family": "covalent amorphous films", "design": {"base": "B", "second": "H", "second_percent": 26, "third": null, "third_percent": 0, "fourth": null, "fourth_percent": 0, "packing": 81}, "nominal_atomic_percent": {"B": 74.0, "H": 26.0}, "method": "One cell of this glass, which learned potentials quenched from the melt and DFT then relaxed. One cell's values scatter about the glass's. Springs hindered gas molecules from forming while it was hot, and where there is Si they also hinder any O from bonding to C or H. The density is an input. So fast a quench leaves far more dangling bonds than a real film has, and the composition may really crystallise or unmix. VASP then calculated the cells in r²SCAN+rVV10 at one k-point, without spin. A cell counts as relaxed if no force is over 0.15 eV/Å. A learned potential proposes how the ions follow a strain or a field, and directions in which it slides are pinned. That can leave one cell's modulus a fifth too high. The moduli are Voigt's averages, an upper bound. Neighbours are counted within 0.4 Å of the sum of their covalent radii but not across four-membered rings, and their means are over the atoms other than hydrogen. The mean bond length averages each kind of bond's median, and leaves out bonds to hydrogen. The formation energy is from the elements' crystals and molecules, whose runs had their own cutoff and k-meshes, with no correction. The electrons' responses are plain r²SCAN's. The spectrum is of independent electrons on a finer mesh, with the empty bands raised by HSE06's shift. The index is at 633 nm, from ε∞ in a finite field, with that spectrum's dispersion. A defect's absorption can pull a cell's index below √ε∞.", "check_against_measurements": {"summary": "Against measurements on deposited films, at their measured densities, this method's mean error, and its root-mean-square error in a change, were: Young's modulus 15% high and 31% (9 cases, and 4 with no value); index 31% high and 76% (10 cases, and 7 with no value); dielectric constant κ 4% low and 23% (13 cases, and 1 with no value). Over amorphous materials of all sorts, they were 1% high and 2% for 50 bond lengths, and 1% high and 13% for 53 coordination numbers. The index did no better than predicting no change. No formation energy or thermal conductivity was compared.", "properties": {"Young's modulus": {"bar": "missed, with an error in a change of 31%, against a bar of 22% and 143% for predicting no change", "least_change_taken_as_resolved": "37%"}, "dielectric constant κ": {"bar": "missed, with an error in a change of 23%, against a bar of 15% and 40% for predicting no change", "least_change_taken_as_resolved": "27%"}, "mean bond length": {"bar": "missed, with an error in a change of 2.7% among films, against a bar of 2% and 22% for predicting no change", "least_change_taken_as_resolved": "4%"}, "mean coordination number": {"bar": "missed, with an error in a change of 13% (15% among films), against a bar of 10% and 69% for predicting no change", "least_change_taken_as_resolved": "17%"}}, "failed": {"refractive index": "an error in a change of 76%, against a bar of 3.5% and 18% for predicting no change"}}, "caution": "Some of these results are doubtful; see the notes after them.", "atoms_in_the_cell": {"B": 89, "H": 31}, "density_g_per_cm3": 1.725, "youngs_modulus_gpa": 141.89, "mean_coordination": 5.966, "mean_bond_length_angstrom": 1.792, "formation_energy_ev_per_atom": 0.112, "pressure_gpa": -2.098, "bulk_modulus_gpa": 72.89, "shear_modulus_gpa": 60.35, "hse06_gap_between_levels_at_gamma_ev": 0.435, "failures": ["It gave no response to a field. Its gap in r²SCAN is under 0.25 eV, which is too narrow for a finite field."], "structure_from_the_learned_potential": {"cubic_cell_side_angstrom": 9.852, "positions_angstrom": {"B": [[8.853, 0.422, 0.936], [0.421, 4.707, 7.905], [8.386, 4.05, 5.568], [0.807, 0.233, 2.254], [1.378, 0.878, 6.794], [1.112, 7.462, 0.876], [0.566, 6.221, 6.993], [0.185, 1.543, 1.128], [4.503, 7.545, 1.197], [7.715, 5.911, 7.745], [2.403, 2.142, 7.882], [0.599, 8.957, 8.918], [4.28, 5.803, 2.034], [9.596, 1.685, 7.81], [8.574, 9.197, 2.48], [0.064, 0.894, 9.317], [1.843, 5.624, 8.396], [1.002, 7.322, 2.641], [1.946, 3.837, 7.869], [5.48, 4.57, 2.173], [3.539, 6.258, 3.661], [1.7, 8.996, 7.654], [7.309, 3.026, 0.405], [8.799, 9.313, 9.272], [5.27, 2.807, 2.471], [8.261, 5.675, 1.751], [2.992, 4.937, 7.206], [2.753, 5.021, 2.748], [9.679, 3.037, 2.147], [8.686, 4.621, 8.516], [3.82, 0.316, 5.128], [4.455, 0.182, 8.521], [2.675, 7.892, 3.463], [4.664, 0.312, 6.741], [7.987, 0.709, 3.519], [9.283, 1.314, 4.596], [3.884, 8.591, 7.643], [9.62, 9.662, 3.754], [0.403, 2.661, 3.9], [2.63, 7.953, 6.467], [1.806, 8.703, 1.933], [1.29, 5.674, 1.768], [6.79, 2.271, 3.232], [2.723, 8.791, 4.928], [5.647, 3.368, 0.848], [1.047, 1.034, 3.879], [7.07, 4.805, 2.782], [4.101, 1.717, 7.755], [2.235, 6.35, 6.763], [3.113, 1.646, 6.202], [2.104, 0.58, 5.11], [9.165, 5.244, 4.627], [8.289, 2.012, 1.608], [8.783, 7.021, 6.892], [9.421, 6.769, 5.301], [9.491, 7.648, 9.708], [6.837, 4.714, 0.96], [3.199, 1.196, 9.181], [7.627, 4.277, 7.106], [8.552, 2.387, 3.351], [9.472, 1.52, 6.27], [5.9, 3.85, 3.757], [4.43, 7.487, 2.896], [3.534, 8.712, 2.033], [7.872, 5.814, 5.883], [1.826, 6.173, 3.625], [0.953, 5.665, 5.02], [2.845, 5.083, 1.05], [9.269, 6.349, 8.451], [0.346, 3.936, 5.13], [8.737, 4.792, 3.099], [7.584, 3.638, 4.049], [1.39, 4.643, 6.379], [8.177, 8.636, 0.862], [2.103, 6.315, 0.068], [2.948, 9.261, 9.043], [1.261, 1.99, 2.415], [8.778, 7.355, 1.905], [0.157, 8.385, 4.97], [3.81, 6.301, 0.294], [1.671, 0.633, 8.617], [8.546, 4.36, 0.392], [9.418, 7.906, 3.493], [9.235, 3.434, 7.032], [9.706, 4.737, 1.659], [1.346, 9.064, 5.954], [4.16, 8.645, 5.908], [2.867, 8.055, 0.448], [6.456, 1.949, 1.486]], "H": [[4.473, 5.981, 9.21], [4.884, 2.603, 7.795], [4.025, 5.956, 4.703], [7.954, 9.377, 8.443], [6.777, 0.798, 3.912], [6.711, 6.349, 8.203], [4.462, 7.637, 8.056], [5.514, 7.881, 0.686], [3.925, 9.832, 2.11], [5.067, 7.945, 5.606], [6.556, 3.766, 7.165], [6.465, 5.572, 0.219], [3.281, 2.666, 5.607], [2.357, 2.284, 2.094], [6.114, 0.864, 1.157], [5.46, 9.842, 9.124], [5.82, 0.504, 6.501], [2.772, 3.927, 3.201], [3.294, 1.701, 0.395], [6.865, 6.138, 5.328], [4.475, 0.726, 4.23], [7.0, 8.482, 0.792], [4.847, 3.372, 9.837], [8.493, 8.173, 6.964], [4.137, 4.71, 6.994], [2.879, 3.983, 0.592], [7.321, 2.563, 9.162], [8.667, 0.913, 7.097], [5.247, 4.112, 4.706], [4.26, 2.225, 2.666], [5.409, 7.802, 3.502]]}}, "structure_relaxed_by_dft": {"cubic_cell_side_angstrom": 9.852, "positions_angstrom": {"B": [[8.908, 0.356, 0.957], [0.424, 4.704, 7.887], [8.379, 4.044, 5.602], [0.808, 0.225, 2.249], [1.331, 0.912, 6.783], [1.109, 7.467, 0.84], [0.594, 6.224, 7.069], [0.149, 1.553, 1.106], [4.51, 7.493, 1.153], [7.718, 5.934, 7.766], [2.398, 2.124, 7.856], [0.595, 9.045, 8.935], [4.296, 5.786, 2.035], [9.523, 1.704, 7.806], [8.623, 9.169, 2.453], [0.031, 0.897, 9.3], [1.932, 5.584, 8.387], [0.964, 7.298, 2.593], [1.951, 3.837, 7.881], [5.484, 4.554, 2.19], [3.554, 6.286, 3.67], [1.636, 9.007, 7.613], [7.303, 2.935, 0.475], [8.738, 9.3, 9.27], [5.26, 2.788, 2.51], [8.219, 5.689, 1.779], [2.993, 4.911, 7.128], [2.783, 5.021, 2.763], [9.607, 3.063, 2.104], [8.681, 4.647, 8.542], [3.82, 0.364, 5.15], [4.473, 0.182, 8.492], [2.717, 7.903, 3.468], [4.736, 0.313, 6.721], [8.018, 0.792, 3.394], [9.274, 1.34, 4.572], [4.035, 8.565, 7.62], [9.591, 9.653, 3.776], [0.403, 2.675, 3.888], [2.685, 7.998, 6.503], [1.814, 8.695, 1.923], [1.267, 5.684, 1.755], [6.736, 2.26, 3.338], [2.752, 8.813, 4.911], [5.645, 3.353, 0.873], [1.049, 1.058, 3.872], [7.041, 4.853, 2.823], [4.085, 1.704, 7.728], [2.252, 6.414, 6.805], [3.061, 1.692, 6.193], [2.103, 0.596, 5.105], [9.17, 5.256, 4.658], [8.261, 1.906, 1.71], [8.81, 7.038, 6.905], [9.436, 6.774, 5.349], [9.522, 7.675, 9.667], [6.858, 4.659, 0.955], [3.2, 1.171, 9.167], [7.605, 4.312, 7.129], [8.541, 2.449, 3.365], [9.435, 1.553, 6.248], [5.881, 3.85, 3.786], [4.465, 7.485, 2.848], [3.52, 8.709, 2.003], [7.857, 5.784, 5.94], [1.847, 6.228, 3.652], [0.974, 5.619, 4.993], [2.811, 5.043, 1.087], [9.251, 6.347, 8.466], [0.34, 3.942, 5.103], [8.694, 4.859, 3.136], [7.571, 3.632, 4.119], [1.379, 4.683, 6.401], [8.194, 8.6, 0.875], [2.092, 6.271, 0.079], [2.982, 9.211, 8.978], [1.214, 2.018, 2.396], [8.777, 7.354, 1.951], [0.106, 8.402, 4.995], [3.803, 6.246, 0.25], [1.67, 0.588, 8.614], [8.537, 4.416, 0.4], [9.424, 7.898, 3.491], [9.21, 3.412, 7.058], [9.685, 4.751, 1.693], [1.354, 9.061, 5.936], [4.192, 8.683, 5.898], [2.865, 8.021, 0.392], [6.417, 1.896, 1.523]], "H": [[4.456, 5.85, 9.193], [4.855, 2.604, 7.784], [4.051, 6.002, 4.708], [7.867, 9.353, 8.469], [6.753, 0.943, 3.875], [6.729, 6.406, 8.233], [4.658, 7.635, 8.029], [5.518, 7.8, 0.615], [3.957, 9.812, 2.065], [5.074, 7.982, 5.519], [6.548, 3.766, 7.206], [6.479, 5.415, 0.104], [3.183, 2.724, 5.603], [2.297, 2.313, 2.029], [6.075, 0.804, 1.212], [5.465, 0.022, 9.129], [5.902, 0.515, 6.504], [2.815, 3.943, 3.256], [3.311, 1.667, 0.384], [6.877, 6.165, 5.37], [4.472, 0.786, 4.251], [7.017, 8.455, 0.77], [4.861, 3.383, 9.843], [8.515, 8.191, 7.001], [4.128, 4.673, 6.876], [2.849, 3.958, 0.604], [7.5, 2.444, 9.262], [8.602, 0.997, 7.074], [5.224, 4.158, 4.724], [4.249, 2.21, 2.717], [5.469, 7.796, 3.413]]}}, "notes_on_the_results": {"known_limit": "A later test found that the cells of amorphous B₇₄H₂₆ at 1.725 g/cm³ (a packing of 81) have partly unmixed. On average, B is 93% of the atoms in a cell's richer half and 51% in the other, where a random mix would give about 81% and 68%. The means over the cells may therefore depend on their size, and needn't be a uniform film's. "}, "run_times": ["melt and quenches on learned NEPs in LAMMPS, and an anneal on PET-MAD-S 1.6, 6 runs (120 to 122 atoms): 3,674 to 7,812 s each on 4 vCPUs (AMD EPYC, Intel Xeon).", "r²SCAN+rVV10 relaxation in VASP, 4 runs (120 to 122 atoms): 479 to 1,017 s each on 16 vCPUs (AMD EPYC).", "r²SCAN response to a field in VASP (120 atoms): 1,106 s on 16 vCPUs (Intel Xeon).", "a step, with no result: 2,817 s on 16 vCPUs (AMD EPYC).", "r²SCAN+rVV10 force constants in VASP (120 atoms): 530 s on 16 vCPUs (AMD EPYC).", "r²SCAN+rVV10 elastic constants in VASP, 4 runs (120 to 122 atoms): 621 to 978 s each on 16 vCPUs (AMD EPYC, Intel Xeon).", "HSE06 levels in VASP, 2 runs (120 atoms): 51 to 62 s each on 16 vCPUs (AMD EPYC).", "r²SCAN optical spectrum in VASP, 2 runs (120 atoms): 244 to 284 s each on 16 vCPUs (AMD EPYC).", "r²SCAN response to a field in VASP, with no result: 149 s on 16 vCPUs (AMD EPYC)."]}